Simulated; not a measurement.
{"material": "amorphous SiO₂/largely crystalline HfO₂ with an oxide layer of 50% Ba and 50% La", "family": "dipole layers between amorphous silica and largely crystalline hafnia", "design": {"dopant": "Ba", "codopant": "La", "share": 50}, "added_cations_1e14_per_cm2": {"Ba": 3.63, "La": 3.63}, "method": "Learned potentials made this structure. NEP89 quenched the two films, and PET-MAD relaxed them, and then, with every mass set to 25 u, melted the middle of the stack at 5000 K, held it at 3200 K for 4.5 ps, cooled it to 1400 K in 9 ps and then to 100 K, and relaxed it. r²SCAN at 500 eV (PAW, Γ point, dipole correction) then relaxed it for up to 12 steps, towards 0.12 eV/Å. Atoms tagged 0 stayed where the potentials put them, and those tagged 2 moved as one body. The undoped stacks' and crystalline oxides' values were calculated beforehand in the DFT code, with the same PAW files. A threshold shift is the vacuum step of a blank, which is the same stack with a layer of HfO₂, less this stack's.", "check_against_measurements": "This method missed its check: for six elements, differences between mean shifts were 0.32 V off, where 0.25 was allowed and predicting no change gives 0.44. That supports a large change's direction, and not its size. The other quantities are unchecked. No measured shift was compared for Ba.", "limits": "There is no silicon channel, gate metal or fixed charge, and the layer was put at the interface by hand. The potentials have no explicit long-range electrostatics. PET-MAD's energies favour large dipoles more than r²SCAN's do, so it probably exaggerates differences between layers. The slab's free faces can set its gap. The melt's height is fixed by an assumed volume for each oxide, which the added thickness mostly repeats.", "note": "This is one small glass. Its step scatters from glass to glass by 0.6 to 1.2 V, depending on the layer, so only the mean of many is a prediction. A state's shares are as the DFT code divides it among the atoms, and another division would give other shares.", "zero_of_the_shifts": "The blank only adds HfO₂ to HfO₂, which should shift nothing, yet its vacuum step lies 0.26 ± 0.05 V from that of the stack with no layer, for an unknown cause. So the zero of these shifts is unsure by about that much, and those from the blank were mostly more negative than the measured ones.", "threshold_shift_of_all_cells_V": {"mean": -1.017, "standard_error": 0.071, "cells": 128, "mean_from_the_stack_with_no_layer": -0.752}, "r2SCAN": {"vacuum_step_hafnia_less_silica_eV": -0.94, "slab_gap_eV": 4.221, "highest_filled_state_shares": {"O": 0.95, "Si": 0.0, "Hf": 0.03, "Ba": 0.01, "La": 0.01}, "lowest_empty_state_shares": {"O": 0.42, "Si": 0.0, "Hf": 0.47, "Ba": 0.0, "La": 0.1}, "threshold_shift_V": -1.059, "largest_force_left_eV_per_angstrom": 0.09, "dopants": {"Ba": {"effective_coordination_number": 5.09, "oxygen_bond_angstrom": 2.66, "share_of_its_oxygens_on_Si": 0.6, "share_of_its_oxygens_on_Hf": 0.4}, "La": {"effective_coordination_number": 5.3, "oxygen_bond_angstrom": 2.441, "share_of_its_oxygens_on_Si": 0.25, "share_of_its_oxygens_on_Hf": 0.75}}, "Si_O_Si_bridges": 44, "oxygens_on_one_Si": 8, "O_O_bonds": 0}, "HSE06_on_that_structure": {"vacuum_step_hafnia_less_silica_eV": -1.071, "slab_gap_eV": 5.233}, "structure_from_the_learned_potentials": {"cell_angstrom": [10.5, 10.5, 30.0], "elements": "O O O O Si O O Si O O O Si O O Si O O Si O O O O O O O O O O Si O Si O Si O O Si O Si O O O O Si O Si O O Si O O Si Si Si O O Si O O O O O Si Si O Si Si O Si Si Si O O O O O O O O O O O Hf Hf O Hf Hf O O O O O O O O O O O O O Hf O Hf O Hf O O O Hf O O O O Hf O O O O O Hf O Hf O Hf Hf Hf Hf Hf Hf Hf Hf O O O Hf Hf O O Hf O O O Hf O Hf O Ba O Ba O O O Ba O O La La La Ba La O O O", "tags": "101111010100111100110011010010011000100010010101010101110000000101001001112111112221212111222121222222121211122211112212112111112122122222221112111111111111111111", "positions_angstrom": [[1.408, 1.686, 10.336], [8.316, 8.392, 5.646], [6.184, 3.385, 10.943], [0.164, 2.624, 12.422], [1.268, 1.491, 11.983], [7.881, 6.887, 14.959], [6.318, 6.711, 5.467], [4.59, 3.58, 10.481], [1.421, 1.264, 5.721], [6.072, 0.742, 10.812], [6.534, 1.057, 6.146], [5.37, 5.598, 6.159], [3.903, 9.988, 10.368], [4.381, 4.921, 9.591], [8.784, 7.57, 11.033], [8.596, 4.09, 12.856], [9.181, 1.003, 5.788], [1.27, 0.757, 9.018], [7.93, 7.272, 12.356], [8.402, 1.875, 11.385], [0.269, 9.429, 5.922], [5.67, 9.144, 5.954], [3.476, 8.351, 14.052], [3.459, 7.457, 9.388], [2.613, 5.385, 7.762], [6.094, 8.489, 13.811], [7.86, 4.992, 8.324], [8.038, 2.604, 7.504], [4.736, 7.596, 13.404], [3.978, 0.631, 5.922], [2.709, 4.539, 6.378], [9.063, 6.278, 10.143], [3.625, 8.404, 10.699], [3.137, 3.019, 6.675], [5.168, 0.045, 8.22], [8.206, 8.943, 8.546], [1.009, 9.743, 9.602], [0.126, 0.5, 6.305], [1.202, 4.577, 5.786], [2.591, 0.856, 8.091], [2.423, 1.538, 13.058], [9.595, 8.329, 7.968], [6.825, 8.054, 6.229], [3.682, 3.65, 11.758], [2.78, 1.459, 6.59], [4.322, 2.178, 9.614], [8.992, 4.563, 5.984], [7.67, 8.034, 13.809], [10.44, 6.802, 5.994], [6.602, 1.941, 13.203], [10.389, 5.257, 6.466], [0.847, 9.21, 11.098], [3.793, 6.082, 8.603], [10.238, 8.127, 11.516], [9.606, 3.805, 10.238], [6.794, 2.011, 11.591], [3.939, 5.173, 5.49], [8.042, 10.459, 7.981], [7.034, 8.044, 7.858], [0.086, 0.824, 7.917], [4.993, 6.322, 7.56], [9.786, 8.22, 6.352], [7.77, 4.099, 6.974], [8.141, 8.779, 10.142], [9.235, 4.966, 9.193], [4.857, 0.649, 9.691], [6.305, 4.276, 6.316], [5.329, 0.082, 6.596], [9.29, 3.222, 11.725], [7.97, 1.132, 6.869], [10.423, 5.112, 8.101], [2.201, 8.426, 11.498], [4.552, 3.418, 20.959], [8.071, 3.037, 16.0], [5.678, 7.04, 24.478], [8.102, 10.442, 16.478], [2.008, 1.392, 19.836], [6.856, 3.805, 19.897], [9.77, 0.003, 20.836], [1.206, 9.596, 18.147], [8.44, 1.789, 22.716], [1.72, 8.786, 24.105], [4.307, 0.037, 23.005], [6.521, 5.04, 17.224], [9.554, 3.539, 23.005], [6.374, 0.245, 17.411], [5.719, 5.283, 22.522], [9.503, 3.536, 20.902], [8.929, 8.925, 18.578], [9.474, 7.098, 20.893], [8.12, 7.035, 24.531], [2.868, 0.036, 24.529], [3.191, 5.287, 22.717], [9.99, 1.651, 18.42], [0.427, 7.038, 24.477], [4.629, 1.696, 18.93], [5.678, 3.536, 24.48], [0.47, 8.785, 22.52], [2.868, 3.536, 24.533], [1.72, 5.286, 24.105], [8.119, 0.036, 24.529], [6.972, 8.785, 24.106], [3.335, 8.486, 18.997], [1.72, 1.784, 24.105], [6.865, 7.294, 20.026], [0.468, 5.287, 22.518], [4.199, 10.312, 20.911], [7.807, 3.63, 17.91], [4.469, 7.02, 20.94], [3.191, 1.788, 22.716], [8.442, 8.786, 22.716], [8.44, 5.288, 22.715], [1.865, 7.544, 17.805], [6.822, 10.246, 20.336], [4.698, 7.838, 11.74], [4.705, 3.911, 15.331], [8.119, 3.538, 24.532], [5.718, 1.778, 22.523], [5.749, 5.476, 20.404], [0.468, 1.778, 22.521], [4.305, 4.889, 17.004], [3.035, 6.366, 16.671], [6.971, 1.785, 24.107], [8.31, 8.848, 20.425], [3.146, 3.18, 19.49], [10.375, 5.342, 20.189], [0.124, 1.978, 20.279], [9.959, 10.398, 17.497], [4.305, 3.538, 23.009], [6.024, 1.875, 20.284], [2.868, 7.036, 24.53], [5.719, 8.784, 22.522], [9.184, 5.054, 18.504], [9.557, 0.037, 23.004], [6.971, 5.286, 24.107], [3.191, 8.786, 22.715], [0.428, 3.538, 24.474], [4.306, 7.038, 23.006], [5.678, 0.038, 24.478], [0.427, 0.037, 24.477], [1.311, 3.838, 19.998], [5.149, 8.745, 19.989], [0.184, 0.356, 15.695], [9.557, 7.037, 23.003], [4.356, 5.014, 19.054], [2.799, 0.959, 16.932], [5.85, 9.005, 18.1], [4.604, 0.316, 13.523], [8.629, 9.319, 13.925], [0.148, 7.639, 16.645], [5.118, 0.619, 16.023], [0.803, 8.609, 14.323], [2.978, 3.45, 17.512], [1.167, 6.575, 19.298], [8.431, 7.06, 17.243], [1.931, 9.564, 20.498], [6.758, 4.521, 14.367], [2.76, 4.364, 13.733], [8.7, 1.15, 14.54], [4.989, 6.05, 13.715], [7.192, 1.765, 18.526], [0.584, 10.469, 12.108]]}, "structure_after_r2SCAN": {"cell_angstrom": [10.5, 10.5, 30.0], "elements": "O O O O Si O O Si O O O Si O O Si O O Si O O O O O O O O O O Si O Si O Si O O Si O Si O O O O Si O Si O O Si O O Si Si Si O O Si O O O O O Si Si O Si Si O Si Si Si O O O O O O O O O O O Hf Hf O Hf Hf O O O O O O O O O O O O O Hf O Hf O Hf O O O Hf O O O O Hf O O O O O Hf O Hf O Hf Hf Hf Hf Hf Hf Hf Hf O O O Hf Hf O O Hf O O O Hf O Hf O Ba O Ba O O O Ba O O La La La Ba La O O O", "tags": "101111010100111100110011010010011000100010010101010101110000000101001001112111112221212111222121222222121211122211112212112111112122122222221112111111111111111111", "positions_angstrom": [[1.395, 1.677, 10.338], [8.316, 8.392, 5.646], [6.188, 3.349, 10.868], [0.094, 2.584, 12.4], [1.206, 1.461, 11.977], [7.767, 6.644, 14.805], [6.318, 6.711, 5.467], [4.58, 3.56, 10.466], [1.421, 1.264, 5.721], [6.049, 0.701, 10.745], [6.534, 1.057, 6.146], [5.37, 5.598, 6.159], [3.839, 9.993, 10.344], [4.36, 4.918, 9.599], [8.726, 7.548, 11.009], [8.506, 4.076, 12.686], [9.181, 1.003, 5.788], [1.27, 0.757, 9.018], [7.79, 7.179, 12.246], [8.398, 1.832, 11.231], [0.269, 9.429, 5.922], [5.67, 9.144, 5.954], [3.379, 8.283, 14.09], [3.444, 7.457, 9.381], [2.613, 5.385, 7.762], [6.019, 8.39, 13.83], [7.86, 4.992, 8.324], [8.038, 2.604, 7.504], [4.64, 7.535, 13.426], [3.978, 0.631, 5.922], [2.709, 4.539, 6.378], [9.068, 6.279, 10.115], [3.572, 8.408, 10.696], [3.137, 3.019, 6.675], [5.168, 0.045, 8.22], [8.206, 8.943, 8.546], [0.985, 9.74, 9.587], [0.126, 0.5, 6.305], [1.202, 4.577, 5.786], [2.591, 0.856, 8.091], [2.348, 1.51, 13.056], [9.595, 8.329, 7.968], [6.825, 8.054, 6.229], [3.714, 3.577, 11.769], [2.78, 1.459, 6.59], [4.292, 2.175, 9.579], [8.992, 4.563, 5.984], [7.564, 7.863, 13.739], [10.44, 6.802, 5.994], [6.621, 1.858, 13.09], [10.389, 5.257, 6.466], [0.782, 9.199, 11.075], [3.793, 6.082, 8.603], [10.18, 8.106, 11.502], [9.651, 3.782, 10.183], [6.8, 1.966, 11.486], [3.939, 5.173, 5.49], [8.042, 10.459, 7.981], [7.034, 8.044, 7.858], [0.086, 0.824, 7.917], [4.993, 6.322, 7.56], [9.786, 8.22, 6.352], [7.77, 4.099, 6.974], [8.118, 8.786, 10.135], [9.235, 4.966, 9.193], [4.807, 0.643, 9.668], [6.305, 4.276, 6.316], [5.329, 0.082, 6.596], [9.261, 3.178, 11.637], [7.97, 1.132, 6.869], [10.423, 5.112, 8.101], [2.137, 8.416, 11.477], [4.459, 2.915, 20.685], [8.086, 2.775, 15.809], [5.55, 6.596, 24.196], [7.982, 10.247, 16.332], [1.931, 0.91, 19.475], [6.79, 3.432, 19.712], [9.688, -0.428, 20.525], [1.003, 9.075, 17.815], [8.313, 1.345, 22.434], [1.593, 8.342, 23.823], [4.179, -0.407, 22.723], [6.474, 4.622, 17.076], [9.427, 3.095, 22.723], [6.194, -0.02, 17.244], [5.591, 4.84, 22.24], [9.44, 3.108, 20.631], [8.803, 8.506, 18.287], [9.379, 6.657, 20.612], [7.992, 6.591, 24.249], [2.74, -0.407, 24.247], [3.064, 4.843, 22.435], [9.903, 1.383, 18.187], [0.3, 6.595, 24.195], [4.682, 1.191, 18.652], [5.55, 3.092, 24.198], [0.343, 8.341, 22.238], [2.741, 3.092, 24.25], [1.592, 4.842, 23.822], [7.992, -0.408, 24.247], [6.845, 8.342, 23.824], [3.225, 8.071, 18.671], [1.593, 1.34, 23.823], [6.752, 6.894, 19.729], [0.341, 4.843, 22.236], [4.02, 9.84, 20.641], [7.822, 3.218, 17.743], [4.344, 6.601, 20.654], [3.064, 1.344, 22.434], [8.315, 8.342, 22.434], [8.312, 4.844, 22.433], [1.81, 7.049, 17.515], [6.723, 9.823, 20.114], [4.624, 7.876, 11.767], [4.671, 3.592, 15.056], [7.992, 3.094, 24.25], [5.591, 1.335, 22.241], [5.657, 5.089, 20.129], [0.34, 1.334, 22.239], [4.298, 4.42, 16.806], [3.019, 5.859, 16.416], [6.844, 1.341, 23.825], [8.198, 8.413, 20.141], [3.09, 2.666, 19.208], [10.366, 4.914, 19.978], [0.097, 1.569, 20.036], [9.78, 10.105, 17.331], [4.178, 3.094, 22.727], [6.008, 1.496, 20.074], [2.741, 6.592, 24.248], [5.592, 8.34, 22.24], [9.19, 4.631, 18.301], [9.429, -0.406, 22.721], [6.844, 4.842, 23.825], [3.064, 8.343, 22.433], [0.3, 3.095, 24.192], [4.179, 6.595, 22.724], [5.551, -0.406, 24.196], [0.3, -0.407, 24.195], [1.301, 3.385, 19.796], [5.031, 8.348, 19.714], [0.082, 0.034, 15.566], [9.429, 6.593, 22.721], [4.244, 4.552, 18.842], [2.666, 0.41, 16.675], [5.687, 8.711, 17.842], [4.554, 0.293, 13.354], [8.588, 9.091, 13.848], [0.156, 6.954, 16.313], [5.039, 0.414, 15.801], [0.704, 8.337, 14.206], [2.984, 2.933, 17.241], [1.13, 6.174, 19.082], [8.463, 6.57, 17.03], [1.782, 9.035, 20.188], [6.662, 4.348, 14.172], [2.657, 4.323, 13.722], [8.647, 0.926, 14.408], [4.876, 5.972, 13.638], [7.22, 1.385, 18.377], [0.498, 10.453, 12.08]]}, "run_times": ["melt and quench of 2 cells with the learned potential PET-MAD, 64 runs (162 atoms): 1,986 to 5,332 s each on 4 vCPUs (AMD EPYC, Intel Xeon).", "r²SCAN relaxation, 128 runs (162 atoms): 138 to 1,000 s each on 16 vCPUs (AMD EPYC, Intel Xeon).", "HSE06 single point, 4 runs (162 atoms): 457 to 751 s each on 16 vCPUs (AMD EPYC)."]}